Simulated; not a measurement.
{"formula": "Tl2ZnNiF6", "space_group": "P4/mmm", "property": "orbital make-up of the electronic states", "method": {"name": "r²SCAN+U (U = 2.4 eV on Ni), with Löwdin's projections of the states", "program": "our DFT code", "known_error": "In our tests on eleven compounds of Cr to Ni, VASP's U, which acts on other orbitals than our DFT code's, gave the d states 1 to 9 points more of the valence edge, in one made the lowest empty state another band's, and moved the d states' centre up by up to 0.4 eV and the anion's p down by up to 0.6 in the five where those were compared, while another choice of orbitals often changes a share by 10 to 60% of itself."}, "notes": ["Our DFT code projects the states on free atoms' orbitals, made orthogonal by Löwdin's method, and our own script averages over energy, so counts and shares are approximate.", "A shell's centre is the mean energy of the middle 80% of its filled states, over all its element's atoms, and its marks are the means around their 10% and 90% points. Its count includes its share of the bonds, so a formally empty shell has one too.", "What a shell has below the lowest energy that is counted, as in the 2s bands of N, O and F, is left out, so its count can be short.", "In our tests against measurement (in arXiv:1505.05245 and arXiv:2007.11150), r²SCAN put the d states of Zn and Cd 1.6 to 3.2 eV too high.", "Energies are from the valence-band top, and states are counted down to −12 eV, or −17 for Tl 6s and Zn 3d. A shell may have gaps between its marks, so its centre is a mean and needn't be a level. Weight in a distant band can pull a mark far out, and the centre too.", "The U lowers the filled states of the shell that it acts on and raises the empty ones, so these figures depend on its size.", "The shares of the highest filled and the lowest empty state are means over any states that are degenerate with them. Those within 0.3 eV can differ, since a flatter band nearby can outweigh that state.", "The rest of the states lies in shells that aren't named, such as most elements' outer s, or in no orbital, as between the atoms. Most metals' empty p shells aren't projected on, so their neighbours' counts and shares take in part of that weight.", "These states are calculated without spin–orbit coupling, which would split Tl 6p.", "The remaining notes are on the crystal's structure and ground state.", "In our tests on five chlorides and bromides, the gap in r²SCAN with a U was up to 1.5 eV too narrow. We have tested no fluoride, whose gap may be several eV too narrow.", "r²SCAN+U can choose the wrong magnetic order, or give one to a crystal that really has none."], "structure": {"cell": {"a": 5.808, "c": 4.101}, "sites": [["Tl", "2e", 0, 0.5, 0.5], ["Zn", "1a", 0, 0, 0], ["Ni", "1c", 0.5, 0.5, 0], ["F", "1b", 0, 0, 0.5], ["F", "1d", 0.5, 0.5, 0.5], ["F", "4j", 0.2514, 0.2514, 0]], "relaxed_in": "r²SCAN+U (U = 2.4 eV on Ni)", "starting_structure": "a calculated one, made by putting other elements into a structure from the Materials Project or the Crystallography Open Database and relaxing it with the learned potential PET-OMat"}, "values": {"filled_shells": {"Tl 6s": {"electrons_per_atom": 1.9, "centre_eV": -1.87, "lower_mark_eV": -5.3, "upper_mark_eV": -0.2}, "Tl 6p": {"electrons_per_atom": 0.5, "centre_eV": -3.67, "lower_mark_eV": -5.2, "upper_mark_eV": -1.5}, "Zn 3d": {"electrons_per_atom": 10.0, "centre_eV": -4.22, "lower_mark_eV": -5.6, "upper_mark_eV": -2.3}, "Ni 3d": {"electrons_per_atom": 8.1, "centre_eV": -2.6, "lower_mark_eV": -5.4, "upper_mark_eV": -1.3}, "F 2p": {"electrons_per_atom": 5.7, "centre_eV": -3.38, "lower_mark_eV": -5.5, "upper_mark_eV": -1.6}}, "shares_within_0.3_eV_of_the_valence_band_top_percent": {"Tl 6s": 56, "F 2p": 39, "Ni 3d": 3, "Tl 6p": 1, "the rest": 1}, "shares_within_0.3_eV_of_the_conduction_band_bottom_percent": {"Ni 3d": 64, "Tl 6p": 16, "F 2p": 6, "Tl 6s": 1, "the rest": 13}, "shares_of_the_highest_filled_state_percent": {"Tl 6s": 59, "F 2p": 37, "Ni 3d": 3}, "shares_of_the_lowest_empty_state_percent": {"Ni 3d": 47, "Tl 6p": 28, "F 2p": 6, "the rest": 19}}, "ground_state": {"method": "r²SCAN+U", "program": "our DFT code", "energy_above_hull_meV_per_atom": 1, "magnetic_order": "antiferromagnetic"}, "run_times": {"this_property": ["Our DFT code, r²SCAN+U single point with density of states (20 atoms, 5×5×5 k-mesh, 10×10×10 k-mesh for the density of states, spin-polarised): 48 s on 16 vCPUs (Intel Xeon)."]}}